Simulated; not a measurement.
{"step": "MoF6* + SiI3* → MoF5* + SiFI3*", "face": "Mo₃Si(110)", "about": "Part of a network of reactions for the thermal atomic layer deposition of Mo3Si on itself. The slab was cut from the crystal at rev-vdW-DF2's lattice (a = 4.891 Å), and is 6.7 Å thick, with its lowest 44% of atoms held and Si outermost. In rev-vdW-DF2 it had the lowest surface energy of 15 endings of 5 low-index faces that aren't polar, each in its smallest cell, at chemical potentials midway between those of the film's equilibria with its two neighbouring solids. In rev-vdW-DF2's tests of this slab with Cl, CO and an adatom, a finer k-mesh than the energies' moved an energy of adsorption by up to 0.008 eV (0.5%), a wider cell (where the site was the same) by 0.005 eV (0.3%), and more held layers by 0.05 eV (3.1%), where the percentages are of those energies' mean size.", "method": "Plane-wave PAW DFT in our DFT code. rev-vdW-DF2 made the structures and vibrations, from starts that learned potentials proposed, and r²SCAN+rVV10, optB88-vdW and RPBE are single points on those structures. optB88-vdW is close kin to rev-vdW-DF2, so their agreement shows little, and RPBE has no dispersion, so it binds large fragments too weakly. A star marks what is adsorbed. Each fragment is alone in its cell on a clean face, where a film that grows is crowded and rough. Energies are electronic, with no zero-point energy unless they say so. The slab is Mo72Si36, with its lowest 48 atoms held, in a cell of 2.03 nm² by 25 Å, with a dipole correction. Its k-mesh is 2×2 shifted for structures and 2×2 shifted for energies, which are extrapolated from a Gaussian smearing of 0.2 eV. Each energy had a search for lower electronic states. rev-vdW-DF2's also tested for a magnet, and the other methods have spin only where it found one. Wavenumbers are with the slab held still, so by the reduced mass the stretch of a bond to one of its atoms is too low, by up to about half where that atom is much the lighter. Reactants and products are each at their lowest found, and apart, from runs that aren't among those timed here. For a metal complex that any cycle doses, a whole silane, H2, O2, O3 and N2O, that is only among the forms in which it lands from the gas. Atoms count as bonded within 1.22 times the sum of their covalent radii plus 0.1 Å, and hollows of different stacking aren't told apart.", "search": "The learned potential PET-MAD began 18 scans and 40 guesses with the bonds half made, and refined the lowest, which it also tried at 24 other places. Another learned potential climbed from 32 copies of the lowest tops. DFT tried 2 of the lowest paths, and a lower one may exist. Moves between sites and conformers are taken to be faster than the step. One calculator jumped between all these structures, which is the likely cause of any warning on its trajectory's energy.", "known_errors": ["Against 15 barriers of small molecules on Ru, Rh, Ir and NiAl, derived from measurements (three are those of functionals that match molecular beams, one of them RPBE), the mean absolute error was 0.41 eV (46% of the mean size) in rev-vdW-DF2, 0.50 (55%) in r²SCAN+rVV10, 0.35 (39%) in optB88-vdW and 0.16 (18%) in RPBE. On average rev-vdW-DF2 put the 7 from the gas 0.56 eV (77%) too low, the 5 splittings on the surface 0.29 eV (31%) too low and the 3 recombinations 0.28 eV (22%) too high. In rev-vdW-DF2, 29 differences between them of over 0.2 eV (0.87 on average) were 58% off, and 86% had the right sign. So rev-vdW-DF2 missed our pass mark (0.2 eV and 25%, with differences under 50% off and 85% right in sign). RPBE met it. Trends between faces are barely tested. No measured case had a halogen, a precursor or a large ligand, or was on Mo or a silicide.", "In all 26 whole reactions that were checked against tabulated enthalpies (of metal halides, carbonyls and RuO₄), all four methods put the way from the gaseous precursor to the film too far uphill, by a mean 1.6 to 1.9 eV a molecule (47% to 57% of the mean size). Their spread doesn't show this error, and how it's shared among the steps is unknown.", "A random 162 steps were searched again on PET-MAD alone, about three times as hard and from another seed. In rev-vdW-DF2 its top was over 0.1 eV lower (about 14% of a typical barrier) in 24, and that much higher in 11. Only 10 of the lower ones were converged saddles that lead to the products, and those were at most 0.5 eV lower.", "As a test of the program alone, VASP made r²SCAN+rVV10 single points on the same structures for 1099 steps of smaller fragments without spin. Its barriers differed from our DFT code's by a mean 0.004 eV (0.6% of their mean size), and by at most 0.03."], "outcome": "The top is a saddle that was converged on DFT's forces, with a negative curvature along its mode. DFT relaxations from its two sides gave the structures before and after it. Those could stop at 0.05 eV/Å, so either may be a shelf and no true minimum.", "top_above_the_reactants_eV": {"r²SCAN+rVV10": 1.56, "RPBE": 1.95}, "reaction_energy_eV": {"rev-vdW-DF2": -1.28, "r²SCAN+rVV10": -1.13, "optB88-vdW": -1.08, "RPBE": -0.47, "range": "0.81 eV, 82% of their mean size (0.20 eV without RPBE)", "signs": "agree"}, "rates": {"about": "By transition-state theory, at kT/h over the highest in free energy of the top and the two sides, with no tunnelling, diffusion or count of equivalent paths. Where two fragments meet, a constant is per site, and is to be multiplied by both coverages. The adsorbate's atoms vibrate harmonically on a rigid slab, with imaginary modes and those under 50 cm⁻¹ raised to that, which understates the entropy of what is loosely bound.", "°C": [200, 300, 400], "forward": {"rev-vdW-DF2_zero_point_change_to_the_top_eV": 0.0, "rev-vdW-DF2_prefactor_over_the_top_at_300_°C_per_s": "9.1e+11", "log10_rate_constant_per_s": {"rev-vdW-DF2": [-2.8, -0.3, 1.5], "r²SCAN+rVV10": [-4.6, -1.7, 0.3], "optB88-vdW": [-2.9, -0.3, 1.5], "RPBE": [-8.8, -5.2, -2.7], "range": [6.0, 4.9, 4.2], "range_without_RPBE": [1.8, 1.4, 1.2]}}, "backward": {"rev-vdW-DF2_zero_point_change_to_the_top_eV": -0.03, "rev-vdW-DF2_prefactor_over_the_top_at_300_°C_per_s": "4.0e+13", "log10_rate_constant_per_s": {"rev-vdW-DF2": [-14.5, -9.6, -6.1], "r²SCAN+rVV10": [-14.7, -9.7, -6.2], "optB88-vdW": [-12.5, -7.9, -4.7], "RPBE": [-11.8, -7.4, -4.2], "range": [2.9, 2.3, 2.0], "range_without_RPBE": [2.2, 1.8, 1.5]}}}, "in_rev-vdW-DF2": {"apart": {"MoF6*": "F to 1 Si (×2); F to 1 Mo", "SiI3*": "Si to 1 Mo; I to 1 Mo (×2)", "MoF5*": "Mo to 3 Mo and 3 Si; F to 1 Mo; F to 1 Si (×3)", "SiFI3*": "Si to 1 Si; I to 1 Mo (×3)"}, "along_the_path": {"before": {"eV_against_the_top_on_the_structures_mesh": -0.49, "parting_Mo1–F2_Å": 2.21, "forming_F2–Si9_Å": 3.54, "bonded": "Mo to 2 Mo and 1 Si; F to 1 Si; F to 1 Mo (×2); I to 1 Mo and 1 Si; Si to 1 Si; I to 1 Mo"}, "top": {"eV_against_the_top_on_the_structures_mesh": 0.0, "parting_Mo1–F2_Å": 2.45, "forming_F2–Si9_Å": 2.18, "bonded": "Mo to 1 Mo and 1 Si; F to 1 Si; F to 1 Mo (×2); I to 1 Mo and 1 Si; Si to 1 Si; I to 1 Mo"}, "after": {"eV_against_the_top_on_the_structures_mesh": -0.99, "parting_Mo1–F2_Å": 3.85, "forming_F2–Si9_Å": 1.61, "bonded": "Mo to 2 Mo and 1 Si; F to 1 Mo (×2); I to 1 Mo; Si to 1 Si; I to 1 Mo and 1 Si"}}, "at_the_top": {"bonds_to_the_slab_Å": {"Mo1–Si(s)": [2.67], "Mo1–Mo(s)": [3.28], "F2–Si(s)": [2.01], "F5–Mo(s)": [2.08], "F7–Mo(s)": [2.06], "I8–Si(s)": [2.87], "I8–Mo(s)": [3.01], "Si9–Si(s)": [2.41], "I11–Mo(s)": [2.89]}, "own_bonds_Å": {"Mo1–F2": 2.45, "Mo1–F3": 1.86, "Mo1–F4": 1.88, "Mo1–F5": 2.06, "Mo1–F6": 1.88, "Mo1–F7": 2.15, "F2–Si9": 2.18, "I8–Si9": 2.65, "Si9–I10": 2.46, "Si9–I11": 2.89}, "bader_charge_e": -1.73, "bader_charges_e": {"Mo1": 2.24, "F2": -0.83, "F3": -0.57, "F4": -0.57, "F5": -0.69, "F6": -0.6, "F7": -0.7, "I8": -0.21, "Si9": 0.91, "I10": -0.35, "I11": -0.35}, "work_function_eV": {"clean": 4.7, "with_it": 5.3}, "d_band_centre_of_the_bonded_atoms_when_clean_eV": -0.28, "moment_of_the_cell_μB": 1.36, "largest_move_of_a_slab_atom_Å": 0.23, "wavenumbers_cm-1": "255i 23 32 37 46 52 66 69 78 80 82 90 98 104 117 133 167 183 191 209 223 247 263 273 294 322 391 396 417 423 600 615 639", "structure_Å": "Mo1 0.00 0.00 2.41; F2 -1.48 -1.85 1.78; F3 -1.45 0.12 3.57; F4 0.99 1.47 3.03; F5 -1.07 1.56 1.58; F6 0.67 -1.32 3.55; F7 1.97 -0.31 1.61; I8 0.66 -4.13 2.29; Si9 -1.98 -3.94 2.17; I10 -2.92 -3.26 4.34; I11 -2.32 -6.80 2.39; Mo(s) -0.71 1.41 -0.46; Si(s) -0.59 -1.21 0.10; Mo(s) 2.09 -0.16 -0.44; Mo(s) 0.97 -3.18 -0.55; Si(s) 1.19 -5.72 -0.04; Si(s) -3.00 -4.48 0.06; Mo(s) -2.80 -7.05 -0.45"}}, "notes": ["MoF6* is taken as it lands from the gas, with no full bond from its Mo to the slab. A form with one may be much lower, and may be the one in which it lands on another face.", "Whatever has over nine atoms other than H is in a wider cell than the rest. Each energy is taken against its own cell's clean slab.", "Past the top further bonds part, to give MoF5* + SiFI2* + I*, so the path doesn't end at the equation's products, and any backward rate follows only from detailed balance."], "run_times": ["a search for a fragment's poses with the learned potential PET-MAD (115 atoms): 1,091 s on 16 vCPUs (AMD EPYC).", "a search for a step's saddles with the learned potential PET-MAD (119 atoms): 2,820 s on 16 vCPUs (AMD EPYC).", "rev-vdW-DF2 search for a saddle and its ends in our DFT code, with the learned potential PET-MAD choosing the steps (119 atoms): 8,141 s on 16 vCPUs (AMD EPYC).", "rev-vdW-DF2 relaxation of a slab in our DFT code (108 atoms): 55 s on 16 vCPUs (AMD EPYC).", "rev-vdW-DF2 single point on a slab in our DFT code, with a search for lower electronic states, 3 runs (108 to 119 atoms): 33 to 1,014 s each on 16 vCPUs (AMD EPYC, Intel Xeon).", "r²SCAN+rVV10 single point on a slab in our DFT code, with a search for lower electronic states, 2 runs (108 to 119 atoms): 122 to 569 s each on 16 vCPUs (AMD EPYC, Intel Xeon).", "optB88-vdW single point on a slab in our DFT code, with a search for lower electronic states, 2 runs (108 to 119 atoms): 48 to 258 s each on 16 vCPUs (AMD EPYC).", "RPBE single point on a slab in our DFT code, with a search for lower electronic states, 2 runs (108 to 119 atoms): 31 to 218 s each on 16 vCPUs (AMD EPYC).", "searches for saddles and their ends with a learned potential, and not DFT (119 atoms): 29 s on one shared H100.", "rev-vdW-DF2 force constants of an adsorbate by finite differences in our DFT code, 2 runs (119 atoms): 1,531 to 2,815 s each on 16 vCPUs (AMD EPYC)."]}